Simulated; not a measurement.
{"property": "formation energy and charge levels of a defect in a 2D semiconductor or insulator", "host": "monolayer SnS (puckered)", "formula": "SnS", "defect": "a vacancy on a site of Sn", "symbol": "v_Sn", "series": ["Atoms on a site of Sn, in monolayer SnS, with what is put in changing", "Monolayers with a vacancy on the site of a cation, with the host changing"], "method": "Plane-wave PAW DFT in our DFT code, on a free-standing monolayer that repeats only in its plane, with no symmetry and no vibrations. r²SCAN+rVV10 made 65 rough relaxations in a cell of 48 sites at one k-point, from different sites, remade bonds, random moves and net spins, and from the lowest neutral shapes among 120 relaxations in the learned potential PET-MAD and in another. r²SCAN+rVV10 relaxed the lowest few at each charge in the main cell of 100 sites at Γ, and HSE06, which has no dispersion here, relaxed the lowest few of those, and each charge's shape at the next. r²SCAN+rVV10 also tried HSE06's lowest. rev-vdW-DF2 relaxed only r²SCAN+rVV10's lowest, or failing that HSE06's. Each of these three functionals has its own lattice, which is held. Forces were brought under 0.025 eV/Å. The charges from −2 to +2 were tried. The screened hybrid is a single point on HSE06's structure. It is r²SCAN with a share of exact exchange that follows the sheet's calculated screening, from 10% at short range to 100% at long range. Spin–orbit coupling is only in the values that name it, which are single points with any moment along the normal. Each listed charge's lowest state in the main cell was tested by our DFT code's search for lower electronic states. A charged cell is corrected to a lone defect by our own form of the dielectric-slab correction (after Komsa and others, Phys. Rev. X 4, 031044), with r²SCAN+rVV10's static polarisabilities and the far atoms' potentials.", "lab_check_and_known_error": "This kind missed its lab check for levels, sites and ionisation energies, and passed it for the type of doping. The levels were measured by tunnelling in Mo and W dichalcogenides on substrates, while these sheets are free, and are themselves uncertain by 0.1 to 0.35 eV. With spin–orbit shifts added, HSE06's one-electron levels missed 21 measured depths by 0.30 eV on average (14% of the gap, against a mark of 10%), mostly by being shallower, and ordered 87% of clearly different pairs rightly. Its charge transition levels missed 12 by 0.29 eV (15%), the screened hybrid's by 0.27 (14%), and both ordered only 55% rightly. HSE06 had the measured type of doping in 24 of 26 cases, and the site, shape or spin in 10 of 14, some of them measured on thicker crystals, and two hosts' ionisation energies missed by 3% on average. Before doubtful measurements were set aside those were 25 of 29, 10 of 15 and, for three hosts, 6%. No formation energy was checked against a measurement. In r²SCAN+rVV10, and mostly in Mo and W dichalcogenides, a cell about twice as large moved formation energies and levels by 0.02 eV on average (under 1% of the mean energy or gap), though a shallow carrier's can move by 0.2. In that functional VASP repeated 49 formation energies to 0.02 eV on average (0.7% of their mean size), and 99 levels to under 0.01 eV (0.3% of the gap). In 59 cases from across this kind, a search with three times the starts found an HSE06 state that was over 0.1 eV lower (4% of a typical gap) at 10 of 195 charges, by up to 0.85 eV, though at none in a Mo or W dichalcogenide.", "definitions": "A defect counts as named while its guests stay near their sites and no other atom leaves its own by most of a bond. Other defects of the same atoms, such as swaps, weren't searched in full. Charge transition levels are thermodynamic, between the lowest shapes and spins found at each charge, and include the weakly screened energy of charging a sheet in vacuum. Of the band gaps, only the screened hybrid's and G₀W₀'s have that energy too, so a level just beyond another method's edge (a negative depth) can be inside a free sheet's gap. The screened hybrid's depths can be a few tenths of an eV too large, as its gap is mostly wider than G₀W₀'s and lacks spin–orbit coupling. A substrate or a dielectric would narrow the gap, and make donors and acceptors shallower. A carrier spreads over the cell if its mean weight on the outer half of the atoms is over 60% of that on all. A charge that is only such a carrier isn't counted, and a method that doesn't hold a charge has no value for its levels. A defect that is positive at mid-gap acts as a donor, and one that is negative as an acceptor, while a neutral one may still be a deep trap. There two charges are given where a level lies within 0.1 eV, and a neutral defect's spread carrier counts as given up. The screening length is 2π times the in-plane polarisability. One-electron levels are Kohn–Sham eigenvalues above that method's valence band, aligned by the far atoms with no charge correction. They're among the ten bands on either side of the last filled one, less those that spread over the cell. Without spin or spin–orbit coupling each holds two electrons. HSE06's solid reservoirs have r²SCAN+rVV10's cells, which are scaled to its own minimum unless they hold layers, chains or molecules. In a limit that is rich in one of the host's elements, the monolayer sets the other's, and no further compound is considered. A method in which the monolayer is unstable against its elements has no such limits. Heights count from the bent sheet, and nearest atoms are in Å from the defect's middle, with z along the normal. Moments are Hirshfeld's. A small v is a vacancy.", "notes": ["v_Sn(+2) bends or strains the whole cell, so its energy depends on the cell's size.", "v_Sn(+2) fits the model of its charge poorly, so its correction is less sure."], "host_values": {"lattice_constants_Å": {"HSE06": [3.965, 4.439], "r²SCAN+rVV10": [3.959, 4.353], "rev-vdW-DF2": [4.053, 4.243]}, "bonds_in_HSE06_Å": {"Sn–S": [2.57, 2.66]}, "band_gap_eV": {"HSE06": 2.23, "screened hybrid": 3.08, "r²SCAN+rVV10": 1.87, "rev-vdW-DF2": 1.51, "r²SCAN+rVV10 with spin–orbit coupling": 1.79, "G₀W₀ from r²SCAN, on HSE06's structure": 3.07}, "valence_band_from_the_vacuum_eV": {"HSE06": -5.21, "screened hybrid": -5.67, "r²SCAN+rVV10": -4.95, "rev-vdW-DF2": -4.79, "r²SCAN+rVV10 with spin–orbit coupling": -4.96}, "static_screening_length_in_r²SCAN+rVV10_Å": 79.6, "carriers_trapped_by_the_perfect_sheet": {"about": "In the same cells and methods, the sheet with no defect was searched for a pair of holes or of electrons that traps itself, from joined atoms and broken bonds, and in HSE06 for a single carrier, from a few distortions. A positive depth means that they are lower trapped than in the band, and a negative one that the state is metastable. No barrier to trapping was calculated, and none of this was checked against a measurement.", "states": [{"carriers": "an electron", "structure_in_HSE06": "Of the host's atoms, these have drawn together: S–Sn from 3.37 to 2.67 Å. Of the host's atoms, these have drawn apart: S–Sn from 2.66 to 3.12 Å, S–Sn from 2.66 to 3.15 Å and S–Sn from 2.66 to 3.26 Å. The sheet bends by 0.3 Å across the cell. The largest moment is 0.31 μB, on Sn.", "transition": "(0/-1)", "below_the_conduction_band_eV": {"HSE06": -0.44, "screened hybrid": -0.01}}, {"carriers": "two electrons", "structure_in_HSE06": "Of the host's atoms, these have drawn together: S–Sn from 3.37 to 2.61 Å, S–Sn from 3.37 to 2.69 Å, S–Sn from 3.37 to 2.75 Å and Sn–Sn from 4.16 to 3.01 Å. Of the host's atoms, these have drawn apart: S–Sn from 2.66 to 3.18 Å, S–Sn from 2.66 to 3.24 Å and S–Sn from 2.66 to 3.52 Å. The sheet bends by 0.4 Å across the cell.", "transition": "(0/-2)", "below_the_conduction_band_eV": {"HSE06": -0.16, "screened hybrid": 0.28, "r²SCAN+rVV10": -0.3}}, {"carriers": "a hole", "structure_in_HSE06": "No bond is made or broken. The sheet bends by 0.2 Å across the cell. The largest moment is 0.32 μB, on Sn.", "transition": "(+1/0)", "above_the_valence_band_eV": {"HSE06": -0.15, "screened hybrid": 0.23}}, {"carriers": "two holes", "structure_in_HSE06": "Of the host's atoms, these have drawn together: S–Sn from 3.37 to 2.60 Å (×2). Of the host's atoms, these have drawn apart: S–Sn from 2.66 to 3.47 Å (×2). The sheet bends by 0.5 Å across the cell.", "transition": "(+2/0)", "above_the_valence_band_eV": {"HSE06": -0.08, "screened hybrid": 0.26, "r²SCAN+rVV10": -0.36}}]}, "formation_energy_eV_per_formula_unit": {"HSE06": -0.82, "r²SCAN+rVV10": -0.77, "rev-vdW-DF2": -0.83}}, "formation_energy_when_neutral_eV": {"from α-Sn": {"HSE06": 1.38, "r²SCAN+rVV10": 1.56, "rev-vdW-DF2": 1.78}, "Sn-rich": {"HSE06": 1.38, "r²SCAN+rVV10": 1.56, "rev-vdW-DF2": 1.78}, "S-rich": {"HSE06": 0.57, "r²SCAN+rVV10": 0.79, "rev-vdW-DF2": 0.95}}, "charge_with_the_Fermi_level_at_mid_gap": {"HSE06": "0 or -2", "screened hybrid": "0 or -2", "r²SCAN+rVV10": "-2", "rev-vdW-DF2": "-1 or -2"}, "charges_stable_within_the_gap": {"HSE06": [2, 0, -2], "screened hybrid": [2, 0, -2]}, "charge_transition_levels": [{"transition": "(+2/+1)", "from_the_vacuum_eV": {"HSE06": -4.97, "screened hybrid": -5.15, "r²SCAN+rVV10": -5.14, "r²SCAN+rVV10 with spin–orbit coupling": -5.15}, "above_the_valence_band_eV": {"HSE06": 0.24, "screened hybrid": 0.53, "r²SCAN+rVV10": -0.19, "r²SCAN+rVV10 with spin–orbit coupling": -0.19}, "below_the_conduction_band_eV": {"HSE06": 1.99, "screened hybrid": 2.56, "r²SCAN+rVV10": 2.06, "r²SCAN+rVV10 with spin–orbit coupling": 1.98}, "notes_on_the_results": {"caution": ["In HSE06 the charge +1 is never the lowest (negative U)."]}}, {"transition": "(+1/0)", "from_the_vacuum_eV": {"HSE06": -5.08, "screened hybrid": -5.14, "r²SCAN+rVV10": -5.07, "r²SCAN+rVV10 with spin–orbit coupling": -5.08}, "above_the_valence_band_eV": {"HSE06": 0.13, "screened hybrid": 0.53, "r²SCAN+rVV10": -0.12, "r²SCAN+rVV10 with spin–orbit coupling": -0.12}, "below_the_conduction_band_eV": {"HSE06": 2.11, "screened hybrid": 2.56, "r²SCAN+rVV10": 1.99, "r²SCAN+rVV10 with spin–orbit coupling": 1.91}, "notes_on_the_results": {"caution": ["In HSE06 the charge +1 is never the lowest (negative U)."]}}, {"transition": "(0/-1)", "from_the_vacuum_eV": {"HSE06": -3.84, "screened hybrid": -3.99, "r²SCAN+rVV10": -4.12, "rev-vdW-DF2": -4.32, "r²SCAN+rVV10 with spin–orbit coupling": -4.13}, "above_the_valence_band_eV": {"HSE06": 1.37, "screened hybrid": 1.69, "r²SCAN+rVV10": 0.84, "rev-vdW-DF2": 0.47, "r²SCAN+rVV10 with spin–orbit coupling": 0.83}, "below_the_conduction_band_eV": {"HSE06": 0.86, "screened hybrid": 1.4, "r²SCAN+rVV10": 1.03, "rev-vdW-DF2": 1.04, "r²SCAN+rVV10 with spin–orbit coupling": 0.95}, "notes_on_the_results": {"caution": ["In HSE06 the charge -1 is never the lowest (negative U)."]}}, {"transition": "(-1/-2)", "from_the_vacuum_eV": {"HSE06": -4.21, "screened hybrid": -4.29, "r²SCAN+rVV10": -4.13, "rev-vdW-DF2": -4.05, "r²SCAN+rVV10 with spin–orbit coupling": -4.14}, "above_the_valence_band_eV": {"HSE06": 1.0, "screened hybrid": 1.38, "r²SCAN+rVV10": 0.82, "rev-vdW-DF2": 0.74, "r²SCAN+rVV10 with spin–orbit coupling": 0.82}, "below_the_conduction_band_eV": {"HSE06": 1.23, "screened hybrid": 1.7, "r²SCAN+rVV10": 1.05, "rev-vdW-DF2": 0.76, "r²SCAN+rVV10 with spin–orbit coupling": 0.96}, "notes_on_the_results": {"caution": ["In HSE06 the charge -1 is never the lowest (negative U)."]}}, {"transition": "(+2/0)", "from_the_vacuum_eV": {"HSE06": -5.03, "screened hybrid": -5.15, "r²SCAN+rVV10": -5.11, "rev-vdW-DF2": -5.07, "r²SCAN+rVV10 with spin–orbit coupling": -5.12}, "above_the_valence_band_eV": {"HSE06": 0.18, "screened hybrid": 0.53, "r²SCAN+rVV10": -0.15, "rev-vdW-DF2": -0.28, "r²SCAN+rVV10 with spin–orbit coupling": -0.16}, "below_the_conduction_band_eV": {"HSE06": 2.05, "screened hybrid": 2.56, "r²SCAN+rVV10": 2.02, "rev-vdW-DF2": 1.79, "r²SCAN+rVV10 with spin–orbit coupling": 1.94}}, {"transition": "(0/-2)", "from_the_vacuum_eV": {"HSE06": -4.03, "screened hybrid": -4.14, "r²SCAN+rVV10": -4.12, "rev-vdW-DF2": -4.18, "r²SCAN+rVV10 with spin–orbit coupling": -4.13}, "above_the_valence_band_eV": {"HSE06": 1.18, "screened hybrid": 1.53, "r²SCAN+rVV10": 0.83, "rev-vdW-DF2": 0.61, "r²SCAN+rVV10 with spin–orbit coupling": 0.83}, "below_the_conduction_band_eV": {"HSE06": 1.05, "screened hybrid": 1.55, "r²SCAN+rVV10": 1.04, "rev-vdW-DF2": 0.9, "r²SCAN+rVV10 with spin–orbit coupling": 0.96}}], "agreement_of_the_methods": "HSE06, r²SCAN+rVV10 and rev-vdW-DF2 agree on the sign of the formation energy from the elements, and span 0.40 eV, or 22% of the largest. HSE06, screened hybrid, r²SCAN+rVV10 and rev-vdW-DF2 agree on its charge at mid-gap, though a level lies close to there. From the vacuum, the 3 functionals' (+2/+1) levels span 0.18 eV, or 8% of HSE06's gap. From the vacuum, the 3 functionals' (+1/0) levels span 0.07 eV, or 3% of HSE06's gap. From the vacuum, the 4 functionals' (0/-1) levels span 0.48 eV, or 22% of HSE06's gap. From the vacuum, the 4 functionals' (-1/-2) levels span 0.24 eV, or 11% of HSE06's gap. From the vacuum, the 4 functionals' (+2/0) levels span 0.12 eV, or 5% of HSE06's gap. From the vacuum, the 4 functionals' (0/-2) levels span 0.15 eV, or 7% of HSE06's gap.", "states": [{"charge": 2, "method": "HSE06", "net_spin_μB": 0, "structure": "One Sn lies 1.28 Å inwards and 1.29 Å sideways from a site of Sn, with 4 S at 2.33, 2.39, 2.46 and 2.49 Å and 1 Sn at 3.30 Å. A site of Sn is empty, and around it S–S is 3.83, 4.51 and 4.98 Å, against 3.66 and 3.96 Å in the perfect sheet. Those two sites are 4.15 Å apart. Of the host's atoms, these have drawn together: S–Sn from 3.37 to 2.42 Å. The sheet bends by 0.4 Å across the cell.", "Bader_charges_e": ["Sn +1.58"], "one_electron_levels_in_the_gap_eV": {"HSE06": [], "r²SCAN+rVV10 with spin–orbit coupling": ["1.10 (×2): empty", "1.63 (×2): empty"]}, "charge_correction_eV": 1.9, "nearest_atoms": ["Sn 0.45 -0.09 -0.24", "S 0.62 -2.33 0.83", "S -1.19 -0.32 -1.87", "S 0.64 1.58 1.46", "S 2.77 -0.48 -0.95", "Sn 2.97 -1.15 1.60", "S -3.19 1.56 0.96", "S 2.72 3.82 -0.98", "S -1.24 3.82 -1.02", "S -3.74 -3.42 1.07", "Sn 0.84 -3.30 -1.67", "Sn 4.67 1.40 -1.42"], "next_states_found": [{"higher_by_eV": {"HSE06": 0.16}, "net_spin_μB": 0, "structure": "A site of Sn is empty, and around it S–S is 3.96 (×2) and 5.09 Å, against 3.66 and 3.96 Å in the perfect sheet. Of the host's atoms, these have drawn together: S–Sn from 3.37 to 2.43 Å (×2). The sheet bends by 0.5 Å across the cell."}, {"higher_by_eV": {"HSE06": 0.2}, "net_spin_μB": 0, "structure": "A site of Sn is empty, and around it S–S is 3.76, 4.02 and 4.93 Å, against 3.66 and 3.96 Å in the perfect sheet. Of the host's atoms, these have drawn together: S–Sn from 3.37 to 2.43 Å, S–Sn from 3.37 to 2.50 Å and S–Sn from 3.37 to 2.68 Å. Of the host's atoms, these have drawn apart: S–Sn from 2.66 to 3.27 Å. The sheet bends by 0.5 Å across the cell."}]}, {"charge": 1, "method": "HSE06", "net_spin_μB": 1, "structure": "One Sn lies 1.30 Å inwards and 1.31 Å sideways from a site of Sn, with 4 S at 2.33, 2.39 and 2.48 (×2) Å and 1 Sn at 3.30 Å. A site of Sn is empty, and around it S–S is 3.82, 4.20 and 4.51 Å, against 3.66 and 3.96 Å in the perfect sheet. Those two sites are 4.16 Å apart. Of the host's atoms, these have drawn together: S–Sn from 3.37 to 2.68 Å. The sheet bends by 0.3 Å across the cell.", "largest_moments_μB": ["Sn 0.34", "S 0.18", "S 0.16", "S 0.08"], "Bader_charges_e": ["Sn +1.57"], "one_electron_levels_in_the_gap_eV": {"HSE06": ["2.13: up, empty, 55% on Sn, 45% on S", "1.03: down, empty, 57% on S, 43% on Sn", "2.13: down, empty, 55% on Sn, 45% on S"], "r²SCAN+rVV10 with spin–orbit coupling": ["0.52: empty", "1.63 (×2): empty"]}, "charge_correction_eV": 0.47, "nearest_atoms": ["Sn 0.45 -0.11 -0.21", "S -1.21 -0.39 -1.82", "S 0.68 -2.33 0.88", "S 0.64 1.59 1.46", "S 2.78 -0.46 -0.95", "S -3.44 -3.15 0.96", "Sn 3.02 -1.13 1.59", "S -3.19 1.58 0.97", "S 2.72 3.84 -1.00", "S -1.24 3.84 -1.03", "Sn 0.85 -3.30 -1.62", "Sn -5.14 -1.14 1.30", "Sn 4.71 1.41 -1.40"], "next_states_found": [{"higher_by_eV": {"HSE06": 0.19}, "net_spin_μB": 1, "structure": "A site of Sn is empty, and around it S–S is 3.79, 3.95 and 4.85 Å, against 3.66 and 3.96 Å in the perfect sheet. Of the host's atoms, these have drawn together: S–Sn from 3.37 to 2.43 Å, S–Sn from 3.37 to 2.67 Å and S–Sn from 3.37 to 2.74 Å. Of the host's atoms, these have drawn apart: S–Sn from 2.66 to 3.13 Å. The sheet bends by 0.5 Å across the cell."}, {"higher_by_eV": {"HSE06": 0.24}, "net_spin_μB": 1, "structure": "A site of Sn is empty, and around it S–S is 3.74, 3.81 and 4.64 Å, against 3.66 and 3.96 Å in the perfect sheet. Of the host's atoms, these have drawn together: S–Sn from 3.37 to 2.52 Å, S–Sn from 3.37 to 2.66 Å, S–Sn from 3.37 to 2.67 Å and S–Sn from 3.37 to 2.76 Å. Of the host's atoms, these have drawn apart: S–Sn from 2.66 to 3.16 Å and S–Sn from 2.66 to 3.35 Å. The sheet bends by 0.5 Å across the cell."}]}, {"charge": 0, "method": "HSE06", "net_spin_μB": 0, "structure": "One Sn lies 1.29 Å inwards and 1.30 Å sideways from a site of Sn, with 4 S at 2.33, 2.39 and 2.48 (×2) Å and 1 Sn at 3.30 Å. A site of Sn is empty, and around it S–S is 3.84, 4.07 and 4.43 Å, against 3.66 and 3.96 Å in the perfect sheet. Those two sites are 4.16 Å apart.", "Bader_charges_e": ["Sn +1.57"], "one_electron_levels_in_the_gap_eV": {"HSE06": ["2.12: empty, 55% on Sn, 45% on S"], "r²SCAN+rVV10 with spin–orbit coupling": ["1.61 (×2): empty"]}, "nearest_atoms": ["Sn 0.45 -0.10 -0.19", "S -1.21 -0.39 -1.80", "S 0.70 -2.31 0.93", "S 0.65 1.62 1.46", "S 2.79 -0.45 -0.93", "S -3.30 -3.05 1.06", "Sn 3.04 -1.10 1.60", "S 2.71 3.84 -1.04", "S -3.19 1.61 1.00", "S -1.24 3.86 -1.04", "Sn 0.82 -3.31 -1.55", "Sn -5.08 -1.18 1.39", "Sn 4.73 1.41 -1.39"], "next_states_found": [{"higher_by_eV": {"HSE06": 0.08}, "net_spin_μB": 0, "structure": "One S lies 0.89 Å outwards and 0.71 Å sideways from a site of S, with 2 Sn at 2.35 and 2.64 Å. A site of Sn is empty, and around it S–S is 4.41 Å, against 3.96 Å in the perfect sheet. Those two sites are 2.57 Å apart. Of the host's atoms, these have drawn together: S–Sn from 3.37 to 2.48 Å, S–Sn from 3.37 to 2.64 Å, S–Sn from 3.37 to 2.67 Å, S–Sn from 3.37 to 2.68 Å and S–Sn from 3.37 to 2.71 Å, among others. Of the host's atoms, these have drawn apart: S–Sn from 2.66 to 3.14 Å, S–Sn from 2.66 to 3.29 Å, S–Sn from 2.66 to 3.30 Å, S–Sn from 2.66 to 3.35 Å and S–Sn from 2.66 to 3.41 Å, among others. The sheet bends by 0.5 Å across the cell."}, {"higher_by_eV": {"HSE06": 0.3}, "net_spin_μB": 0, "structure": "A site of Sn is empty, and around it S–S is 3.78, 3.80 and 4.56 Å, against 3.66 and 3.96 Å in the perfect sheet. Of the host's atoms, these have drawn together: S–Sn from 3.37 to 2.51 Å, S–Sn from 3.37 to 2.68 Å and S–Sn from 3.37 to 2.70 Å. Of the host's atoms, these have drawn apart: S–Sn from 2.66 to 3.25 Å and S–Sn from 2.66 to 3.32 Å. The sheet bends by 0.5 Å across the cell."}]}, {"charge": -1, "method": "HSE06", "net_spin_μB": 1, "structure": "A site of Sn is empty, and around it S–S is 4.14, 4.19 and 4.31 Å, against 3.66 and 3.96 Å in the perfect sheet. The sheet bends by 0.3 Å across the cell.", "largest_moments_μB": ["Sn 0.36", "S 0.19", "S 0.10", "S 0.09"], "one_electron_levels_in_the_gap_eV": {"HSE06": ["0.92: down, empty, 55% on S, 45% on Sn"], "r²SCAN+rVV10 with spin–orbit coupling": ["0.08: filled", "0.21: empty"]}, "charge_correction_eV": 0.53, "nearest_atoms": ["S 0.03 0.56 -1.21", "S -2.14 -2.05 1.23", "S 2.17 -2.04 1.20", "S -1.99 2.68 1.23", "S 1.96 2.72 1.50", "Sn 1.87 2.12 -0.90", "Sn -3.90 -0.18 1.55", "Sn 3.92 -0.21 1.60"], "next_states_found": [{"higher_by_eV": {"HSE06": 0.06}, "net_spin_μB": 1, "structure": "A site of Sn is empty, and around it S–S is 3.99 (×2) and 4.29 Å, against 3.66 and 3.96 Å in the perfect sheet. The sheet bends by 0.3 Å across the cell."}, {"higher_by_eV": {"HSE06": 0.16}, "net_spin_μB": 1, "structure": "One Sn lies 0.98 Å inwards and 1.11 Å sideways from a site of Sn, with 4 S at 2.51, 2.58 and 2.62 (×2) Å. A site of Sn is empty, and around it S–S is 3.64, 3.94 and 4.26 Å, against 3.66 and 3.96 Å in the perfect sheet. Those two sites are 4.15 Å apart. Of the host's atoms, these have drawn together: S–Sn from 3.37 to 2.62 Å, S–Sn from 3.37 to 2.67 Å, S–Sn from 3.37 to 2.70 Å, S–Sn from 3.37 to 2.74 Å and S–Sn from 3.37 to 2.81 Å. Of the host's atoms, these have drawn apart: S–Sn from 2.66 to 3.21 Å, S–Sn from 2.66 to 3.27 Å, S–Sn from 2.66 to 3.35 Å and S–Sn from 2.66 to 3.38 Å. The sheet bends by 0.2 Å across the cell."}]}, {"charge": -2, "method": "HSE06", "net_spin_μB": 0, "structure": "A site of Sn is empty, and around it S–S is 4.00 (×2) and 4.33 Å, against 3.66 and 3.96 Å in the perfect sheet.", "one_electron_levels_in_the_gap_eV": {"HSE06": [], "r²SCAN+rVV10 with spin–orbit coupling": ["0.10 (×2): filled"]}, "charge_correction_eV": 2.07, "nearest_atoms": ["S 0.00 0.28 -1.22", "S -2.17 -2.05 1.21", "S 2.17 -2.05 1.21", "S -1.97 2.59 1.08", "S 1.97 2.59 1.08", "Sn 3.92 -0.17 1.50", "Sn -3.92 -0.17 1.50"]}], "lowest_neutral_shapes_of_the_search": [{"method": "r²SCAN+rVV10, roughly, in the small cell", "above_the_lowest_eV": 0.0, "net_spin_μB": 0, "structure": "A site of Sn is empty, and around it S–S is 3.85, 3.89 and 4.48 Å, against 3.62 and 3.96 Å in the perfect sheet. Of the host's atoms, these have drawn together: S–Sn from 3.31 to 2.46 Å, S–Sn from 3.31 to 2.67 Å, S–Sn from 3.31 to 2.71 Å and S–Sn from 3.31 to 2.76 Å. Of the host's atoms, these have drawn apart: S–Sn from 2.67 to 3.25 Å, S–Sn from 2.67 to 3.35 Å and S–Sn from 2.67 to 3.85 Å. The sheet bends by 0.3 Å across the cell."}, {"method": "r²SCAN+rVV10, roughly, in the small cell", "above_the_lowest_eV": 0.03, "net_spin_μB": 0, "structure": "A site of Sn is empty, and around it S–S is 3.80, 3.92 and 4.47 Å, against 3.62 and 3.96 Å in the perfect sheet. Of the host's atoms, these have drawn together: S–Sn from 3.31 to 2.59 Å, S–Sn from 3.31 to 2.61 Å, S–Sn from 3.31 to 2.65 Å, S–Sn from 3.31 to 2.66 Å and S–Sn from 3.31 to 2.75 Å, among others. Of the host's atoms, these have drawn apart: S–Sn from 2.67 to 3.29 Å, S–Sn from 2.67 to 3.39 Å and S–Sn from 2.67 to 3.43 Å. The sheet bends by 0.3 Å across the cell."}, {"method": "r²SCAN+rVV10, roughly, in the small cell", "above_the_lowest_eV": 0.07, "net_spin_μB": 0, "structure": "One Sn lies 1.32 Å inwards and 1.30 Å sideways from a site of Sn, with 4 S at 2.33, 2.40 and 2.49 (×2) Å and 1 Sn at 3.30 Å. A site of Sn is empty, and around it S–S is 3.85, 3.93 and 4.32 Å, against 3.62 and 3.96 Å in the perfect sheet. Those two sites are 4.17 Å apart."}, {"method": "r²SCAN+rVV10, roughly, in the small cell", "above_the_lowest_eV": 0.28, "net_spin_μB": 0, "structure": "A site of Sn is empty, and around it S–S is 2.11, 3.67 and 3.72 Å, against 3.62 and 3.96 Å in the perfect sheet. Of the host's atoms, these have drawn together: S–S from 3.62 to 2.11 Å. The sheet bends by 0.2 Å across the cell."}], "run_times": ["r²SCAN+rVV10 single point in our DFT code (48 atoms): 20 s on 4 vCPUs (AMD EPYC).", "r²SCAN+rVV10 rough relaxations of the search, up to eight in turn, in our DFT code, 17 runs (47 atoms): 71 to 707 s each on 4 vCPUs (AMD EPYC, Intel Xeon).", "relaxations with a learned potential, and not DFT (47 atoms): 8 s on one shared H100.", "relaxations with the learned potential PET-MAD, and not DFT (47 atoms): 89 s on 16 vCPUs (AMD EPYC).", "r²SCAN+rVV10 single point in our DFT code, 7 runs (99 to 100 atoms): 27 to 76 s each on 16 vCPUs (AMD EPYC, Intel Xeon).", "r²SCAN+rVV10 relaxation in our DFT code, 14 runs (99 atoms): 55 to 601 s each on 16 vCPUs (AMD EPYC, Intel Xeon).", "HSE06 single point in our DFT code (100 atoms): 14 s on one H100.", "HSE06 relaxation in our DFT code, 7 runs (99 atoms): 170 to 758 s each on 16 vCPUs (AMD EPYC, Intel Xeon).", "HSE06 relaxation in our DFT code, 17 runs (99 atoms): 11 to 41 s each on one H200.", "HSE06 search for a lower electronic state in our DFT code, 2 runs (99 atoms): 416 to 579 s each on 32 vCPUs (AMD EPYC, Intel Xeon).", "r²SCAN+rVV10 search for a lower electronic state in our DFT code, 8 runs (99 atoms): 94 to 416 s each on 16 vCPUs (AMD EPYC, Intel Xeon).", "screened hybrid single point in our DFT code (100 atoms): 29 s on one H100.", "screened hybrid single point with a search for a lower electronic state in our DFT code (99 atoms): 668 s on 32 vCPUs (Intel Xeon).", "rev-vdW-DF2 single point in our DFT code (100 atoms): 29 s on 16 vCPUs (AMD EPYC).", "rev-vdW-DF2 relaxation with a search for a lower electronic state in our DFT code, 5 runs (99 atoms): 65 to 335 s each on 16 vCPUs (AMD EPYC, Intel Xeon).", "r²SCAN+rVV10 spin–orbit single point in our DFT code (100 atoms): 15 s on one H200.", "r²SCAN+rVV10 spin–orbit single point with a search for a lower electronic state in our DFT code (99 atoms): 81 s on 32 vCPUs (AMD EPYC).", "HSE06 search for a lower electronic state in our DFT code, 4 runs (99 atoms): 23 to 35 s each on one H200.", "screened hybrid single point with a search for a lower electronic state in our DFT code, 4 runs (99 atoms): 35 to 75 s each on one H200.", "r²SCAN+rVV10 spin–orbit single point with a search for a lower electronic state in our DFT code, 4 runs (99 atoms): 11 to 25 s each on one H200."]}